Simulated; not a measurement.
{"formula": "La3CI5", "space_group": "P-1", "property": "Bader charges", "method": {"name": "r²SCAN+rVV10, with Bader's analysis of the density", "program": "our DFT code", "known_error": "In our tests on over 100 crystals, our DFT code's and VASP's mean charges of an element differed by 0.01 e in the median, and by about 0.3 e at most, in perchlorates, where our DFT code's match a calculation with all the electrons."}, "notes": ["Sites are numbered by element in the order of the structure's list, and are given only where an element's atoms differ by 0.05 e or more.", "A Bader charge is not an oxidation state: in a salt it's usually smaller, and in an alloy it also counts how the atoms share the space.", "Our own script averages the atoms' charges, and gives any maximum of the density on a bond between two like atoms of a non-metal or metalloid to those atoms.", "The values leave out spin–orbit coupling."], "caution": "The crystal's structure or ground state is in some doubt; see the notes after the results.", "structure": {"cell": {"a": 7.971, "b": 9.7, "c": 9.773, "alpha": 107.71, "beta": 97.35, "gamma": 105.31}, "sites": [["La", "2i", 0.0271, 0.2252, 0.4204], ["La", "2i", 0.1072, 0.5389, 0.2705], ["La", "2i", 0.3842, 0.641, 0.6865], ["C", "2i", 0.0882, 0.5312, 0.5419], ["I", "2i", 0.0921, 0.8743, 0.3134], ["I", "2i", 0.1783, 0.2213, 0.1307], ["I", "2i", 0.2665, 0.5874, 0.9712], ["I", "2i", 0.3604, 0.9731, 0.782], ["I", "2i", 0.4531, 0.3042, 0.5943]], "relaxed_in": "r²SCAN+rVV10", "starting_structure": "a calculated one from the Materials Project"}, "values": {"mean_charges_e": {"La": 1.62, "C": -1.42, "I": -0.69}, "charges_of_unlike_sites_e": {"La1": 1.57, "La2": 1.57, "La3": 1.71, "I1": -0.69, "I2": -0.68, "I3": -0.69, "I4": -0.65, "I5": -0.71}, "mean_basin_volumes_Å3": {"La": 23.8, "C": 16.4, "I": 49.5}}, "ground_state": {"method": "r²SCAN+rVV10", "program": "our DFT code", "energy_above_hull_meV_per_atom": 2, "magnetic_order": "none"}, "notes_on_the_results": {"notes": ["The remaining notes are on the crystal's structure and ground state.", "In r²SCAN+rVV10, a gap as narrow as this crystal's is often half the real one, or less."]}, "run_times": {"this_property": ["Our DFT code, r²SCAN+rVV10 single point with Bader charges (18 atoms, 80 k-points): 44 s on 16 vCPUs (AMD EPYC)."]}}